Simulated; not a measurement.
{"formula": "Na2Au2SeS", "space_group": "Amm2", "property": "effective masses", "method": {"name": "r²SCAN without spin–orbit coupling or phonons, as the bare bands' conductivity masses, averaged over each edge's carriers at 300 K", "program": "The DFT code and BoltzTraP2 26.3.1", "known_error": "In our tests against HSE06 with spin–orbit coupling, r²SCAN's mean masses were 8% off for the electrons of 12 semiconductors and 13% off for the holes of nine, which were mostly too light."}, "notes": ["A carrier's mass is the harmonic mean over directions.", "The distance to the next band is the least at one k-point, among the states within 0.1 eV of the edge.", "Spin–orbit coupling on its heavy atoms can change the masses markedly.", "Coordinates of k are in the reciprocal axes of the conventional cell.", "The remaining notes are on the crystal's structure and ground state.", "The gap in r²SCAN is typically 20 to 30% too narrow, by our tests."], "caution": "Some of these results are doubtful; see the notes after them.", "values": {"electron_mass_mₑ": 0.51, "electron_masses_by_direction_mₑ": {"along a": 0.4, "along b": 0.56, "along c": 0.63}, "electron_density_of_states_mass_mₑ": 1.3, "effective_density_of_conduction_states_at_300_K_per_cm3": 3.6e+19, "conduction_bottom_at": "near k = (0.43, 0.5, 0.5)", "distance_to_the_next_conduction_band_eV": 0.04, "hole_mass_mₑ": 0.82, "hole_masses_by_direction_mₑ": {"along c": 0.57, "along a": 0.77, "along b": 1.7}, "hole_density_of_states_mass_mₑ": 1.6, "effective_density_of_valence_states_at_300_K_per_cm3": 4.9e+19, "valence_top_at": "zone-boundary point k = (0, 0.5, 0.5)", "distance_to_the_next_valence_band_eV": 1.51}, "structure": {"cell": {"a": 7.23, "b": 5.636, "c": 7.133}, "sites": [["Na", "2a", 0, 0, 0], ["Na", "2b", 0.5, 0, 0.263], ["Au", "4c", 0.2564, 0, 0.6401], ["Se", "2a", 0, 0, 0.419], ["S", "2b", 0.5, 0, 0.8504]], "relaxed_in": "r²SCAN", "starting_structure": "a calculated one from the Open Quantum Materials Database"}, "ground_state": {"method": "r²SCAN", "program": "dft", "energy_above_hull_meV_per_atom": 27, "magnetic_order": "none"}, "notes_on_the_results": {"notes": ["HSE06 puts the conduction bottom near k = (0, 0, 0.1), so the electrons' masses may differ from these."]}, "run_times": {"this_property": ["r²SCAN single point with band energies, 5 runs (6 atoms, 72 k-points): from 10 s (bands at 1 k-point) to 75 s (bands at 262 k-points) on 4 vCPUs (Intel Xeon), summing to 3.2 min.", "r²SCAN single point with band energies, 2 runs (6 atoms, 72 k-points, bands at 320 k-points): 8 to 10 s each on 16 vCPUs.", "BoltzTraP2, band interpolation and Boltzmann transport (6 atoms, 3 bands, 698 irreducible k-points): 34 s on 4 vCPUs (AMD EPYC).", "Together these used 20 vCPU-minutes."]}}